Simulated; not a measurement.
{"formula": "Ba2PuPoO6", "space_group": "P-1", "property": "magnetic ordering temperature, exchange couplings and magnons", "method": {"name": "r²SCAN+U (U = 1 eV on Pu) fit to collinear orders' energies, with a classical Monte Carlo", "program": "The DFT code and UppASD 6.0.2", "known_error": "Our tests had too few crystals with such spins to give its error."}, "notes": ["These values belong to the calculated collinear order, which may well not be the real one, and another order would have others.", "The couplings are from the energies of collinear orders, with the relaxed crystal held. 26 runs were made, in cells of up to 40 atoms. The k-meshes have 18 to 36 points.", "The Curie–Weiss temperature is much rougher than an ordering temperature, and can have the wrong sign where couplings compete.", "With the same couplings, quantum spins S would have mean-field and Curie–Weiss temperatures (S + 1)/S times as large as these classical ones.", "With a U the couplings and magnons may still be too strong. Classical spins order too low, which can hide that in the temperature.", "The remaining notes are on the crystal's structure and ground state.", "Nearly all the compounds of Po from which the hull is built are copies of like elements' compounds, so a missing competing phase is likelier than usual.", "An order of f orbitals can distort a crystal far more here than it really does.", "With spin–orbit coupling a gap in r²SCAN+U is usually too narrow, so it needn't be nearer the real one than the gap without.", "r²SCAN+U can choose the wrong magnetic order, or give one to a crystal that really has none."], "caution": "Some of these results are doubtful; see the notes after them.", "structure": {"cell": {"a": 6.181, "b": 6.183, "c": 6.21, "alpha": 60.33, "beta": 60.24, "gamma": 60.64}, "sites": [["Ba", "2i", 0.2413, 0.258, 0.2549], ["Pu", "1a", 0, 0, 0], ["Po", "1h", 0.5, 0.5, 0.5], ["O", "2i", 0.2006, 0.7159, 0.298], ["O", "2i", 0.2098, 0.6996, 0.8026], ["O", "2i", 0.3279, 0.1709, 0.7409]], "relaxed_in": "r²SCAN+U (U = 1 eV on Pu)", "starting_structure": "a calculated one, made by putting other elements into a structure from the Materials Project or the Crystallography Open Database, with its cell estimated from like compounds, by learned potentials and a fit to DFT's volumes"}, "values": {"curie_temperature_K": null}, "ground_state": {"method": "r²SCAN+U", "program": "dft", "energy_above_hull_meV_per_atom": 0, "magnetic_order": "ferromagnetic", "kind_of_order_is_decided_in_this_method": false}, "notes_on_the_results": {"notes": ["Because of the f moments of Pu, none of the figures below is given as a value.", "They are fitted to E = −Σ J e·e over pairs of unit vectors, so a positive J favours parallel spins. There are 9 couplings, out to 8.8 Å, which take in those of longer bonds. The fit misses the energies by 0.04 meV per spin, where those energies span 2.9 meV per spin. So large a misfit could hide weak couplings that matter, so the results are rough. The spins are Pu 4.0 μB, by the orders' net moments. Spin–orbit coupling is left out, and the functional describes the f moments of Pu badly, so what follows may be far from the truth. One of the orders lies 1.1 meV per spin below the calculated order.", "The chief couplings in meV, each with the first atom's number of such neighbours: Pu–Pu +0.25 (2 at 6.18 Å), +0.21 (2 at 6.18 Å), −0.35 (2 at 6.22 Å), +0.13 (2 at 6.22 Å), −0.06 (2 at 6.22 Å), −0.05 (2 at 6.22 Å), +0.10 (2 at 8.74 Å), +0.60 (2 at 8.81 Å), −0.41 (2 at 8.81 Å).", "All of one atom's couplings add up to: Pu +0.84 meV.", "Cooled in UppASD, the model ends in a spiral with a period of about 15 Å, 1.2 meV per spin below this order. That gain is 73.6% of the cooled state's energy. In that state the Pu–Pu pairs at 6.22 Å that are parallel in this order have a mean cosine of −0.12, and the Pu–Pu pairs at 8.81 Å that are parallel in this order have a mean cosine of −0.02.", "In a classical Monte Carlo (UppASD) the cooled state orders at 8.9 K, against 12 K in mean field. That state isn't the collinear order that was calculated. The order's stiffness depends on distant couplings, which stand in for all longer ones, so the Monte Carlo's figure is rough. The Curie–Weiss temperature is +3.3 K for these classical spins.", "The fit has strong couplings of opposite signs at about 8.7 Å. They may stand in for a longer bond that it lacks, in which case its ordering temperature and magnons may be far off.", "The remaining notes are on the crystal's structure and ground state.", "The crystal's relaxation began in space group R-3 with 10 atoms in the primitive cell, and didn't keep that symmetry.", "The ground state's moments on plutonium are the spins alone, without the orbital moments that spin–orbit coupling brings. The real moments on plutonium, and their order, may be quite different, or they may vanish.", "The magnetic order is undecided, since the lowest states are too close to rank with confidence.", "The gap depends on the order: in r²SCAN+U and on the same k-points, another state, with opposed spins and no net moment, has a gap that is 0.14 eV wider."]}, "run_times": {"this_property": ["r²SCAN+U single point, 26 runs (spin-polarised): from 13 s (20 atoms, 36 k-points) to 2.0 min (40 atoms, 3×3×3 k-mesh) on 16 vCPUs, summing to 21 min.", "UppASD, classical Heisenberg Monte Carlo temperature scan with the model's ground state (1 spin and 9 couplings per cell, supercells of some thousands of spins): 34 s on 16 vCPUs (Intel Xeon).", "Together these used 5.6 vCPU-hours."]}}